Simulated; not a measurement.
{"material": "amorphous Si₆₈Mg₃₂ oxide", "nominal_atomic_percent": {"Mg": 11.94, "O": 62.69, "Si": 25.37}, "how_its_cells_were_made": "The learned potential PET-MAD-S 1.6 cooled 6 melts of about 100 atoms (starting temperature 3700 to 4300 K) at 82 to 95 K/ps, with its pressure corrected to DFT's, to 45% of their starting temperature, and then to 300 K in a few ps. VASP, in r²SCAN+rVV10 without spin, then relaxed each glass's atoms and volume at 0 K. Springs kept the hot anions from pairing. So fast a quench leaves more disorder than a real glass has, and the composition may really crystallise or unmix.", "cell": "Number 2 of 6. One cell's values scatter about the glass's.", "atoms_in_the_cell": {"Mg": 12, "O": 64, "Si": 26}, "structure": {"method": "A learned potential's quench, last relaxed in r²SCAN+rVV10 by our DFT code.", "cubic_cell_side_angstrom": 10.971, "positions_angstrom": {"Mg": [[1.02, 4.46, 6.65], [5.85, 0.05, 10.36], [8.82, 3.05, 5.73], [9.02, 6.94, 10.49], [1.27, 0.08, 4.65], [5.94, 2.37, 3.75], [8.12, 4.57, 9.05], [3.04, 5.75, 4.3], [8.95, 10.09, 0.75], [2.25, 1.7, 6.93], [3.5, 9.67, 8.16], [3.02, 8.57, 4.0]], "O": [[2.7, 8.04, 10.4], [8.66, 2.51, 1.18], [10.35, 6.51, 0.76], [8.67, 8.85, 10.13], [5.47, 5.0, 6.09], [1.15, 3.0, 7.97], [6.15, 1.87, 8.09], [2.25, 1.76, 4.84], [3.86, 0.51, 7.6], [1.03, 5.09, 9.47], [8.11, 2.46, 9.55], [7.9, 2.67, 3.88], [4.58, 8.34, 1.22], [5.0, 6.81, 10.2], [6.84, 10.33, 0.9], [0.79, 6.32, 7.27], [4.74, 9.48, 9.74], [10.0, 10.29, 8.24], [6.44, 9.66, 5.65], [3.9, 10.02, 4.9], [10.37, 10.94, 4.43], [10.21, 9.02, 2.53], [1.89, 2.82, 10.56], [1.52, 9.92, 8.94], [5.5, 1.17, 5.61], [0.76, 9.43, 0.53], [9.68, 0.58, 10.77], [7.54, 10.92, 8.93], [6.27, 3.76, 1.43], [8.79, 8.79, 4.87], [7.96, 4.48, 6.82], [1.77, 4.16, 3.91], [8.59, 1.64, 7.0], [4.03, 5.24, 8.3], [0.48, 8.73, 6.69], [3.86, 4.04, 0.7], [2.95, 8.04, 7.37], [5.84, 0.23, 3.4], [10.37, 3.17, 10.12], [6.58, 5.97, 8.29], [8.36, 4.78, 2.43], [1.43, 7.42, 2.1], [2.35, 2.43, 2.17], [2.81, 4.92, 6.05], [10.37, 3.14, 3.0], [1.46, 4.85, 1.32], [10.57, 4.04, 5.41], [4.26, 3.3, 3.84], [4.24, 7.07, 3.48], [8.05, 8.75, 7.5], [7.14, 7.0, 5.86], [8.29, 10.47, 2.87], [1.12, 0.22, 6.69], [4.04, 2.91, 7.0], [10.87, 5.72, 3.26], [1.73, 9.77, 3.12], [5.72, 4.16, 9.89], [0.3, 7.72, 9.46], [6.31, 6.36, 1.91], [5.2, 1.74, 0.0], [7.77, 5.47, 10.87], [9.56, 5.92, 8.84], [1.96, 7.28, 5.02], [6.31, 8.71, 3.02]], "Si": [[4.94, 1.56, 7.11], [6.86, 5.63, 6.68], [5.35, 7.53, 2.42], [8.79, 3.22, 2.63], [0.12, 4.27, 3.91], [6.75, 10.17, 2.47], [1.31, 8.79, 10.12], [7.62, 8.56, 5.95], [2.75, 2.8, 3.72], [0.48, 10.07, 7.6], [0.83, 8.93, 2.1], [7.2, 5.13, 1.36], [8.6, 9.65, 8.73], [0.87, 3.46, 9.5], [4.3, 8.2, 10.61], [5.29, 5.58, 9.24], [5.23, 3.29, 0.24], [0.48, 6.1, 1.77], [1.66, 7.6, 6.56], [5.35, 10.62, 4.92], [0.14, 6.26, 8.79], [7.72, 1.48, 8.28], [9.48, 9.82, 3.82], [9.29, 2.09, 10.71], [2.36, 3.54, 0.97], [4.11, 4.54, 6.85]]}}, "density": {"method": "The volume that VASP's r²SCAN+rVV10 gave after the learned potential's quench.", "known_error": "It was 4% from the measured density (root mean square) in 45 oxide glasses and dense films.", "g_per_cm3": 2.57}, "thermal_conductivity": {"method": "Calculated by the harmonic theory of Allen and Feldman, in r²SCAN+rVV10 without spin, by our plane-wave PAW DFT code. That relaxed the cell's atoms again at its volume, to 0.003 eV/Å, and found its force constants by perturbation theory, at 500 eV and Γ. They were interpolated to 4×4×4 wavevectors, with the long-ranged forces of the Born charges. A mode's diffusivity sums its couplings to the others by the heat flux, and we gave that sum's delta function a Gaussian's standard deviation of 1.4 meV, which is four spacings of the lower half of the modes. The modes have Bose–Einstein statistics, and the structure is frozen at every temperature. Anharmonicity, the long free paths of sound waves, any electrons' heat and a film's interfaces are left out.", "known_error": "It usually reads low, and it failed its check on films. For about 55 bulk oxide glasses at room temperature, it gave a median 0.8 of the measured value, and 0.65 to 1.1 for eight in ten. About a quarter of those were measured as diffusivities, which we multiplied by our own heat capacities. For 19 oxide and nitride films the median was 0.8 too, but that range was 0.5 to 1.6, and it predicted the changes between one laboratory's films no better than assuming none. In–Zn and In–Ga–Zn oxides read 0.45 to 0.75, and no oxide of Hf or Zr could be checked. Other temperatures are nearly unchecked, and the cold values can be much lower still, as Si₃N₄'s was at 100 K.", "at_300_k_w_per_m_k": 1.05, "along_x_y_and_z_at_300_k_w_per_m_k": [1.08, 1.01, 1.06], "by_temperature_w_per_m_k": {"100 K": 0.506, "150 K": 0.721, "200 K": 0.87, "250 K": 0.974, "300 K": 1.05, "400 K": 1.15, "500 K": 1.21, "600 K": 1.25}}, "dielectric_response": {"method": "Perturbation theory in r²SCAN+rVV10 by our DFT code, on a shifted 2×2×2 mesh, with the ions' part from the harmonic modes at Γ. One soft mode can dominate that part in a cell.", "known_error": "These weren't themselves checked against measurements. In 356 oxide cells both constants were a median 2% above those of a method in VASP, whose static constant erred by about 25% against measured oxides. That one was 1.6 to 1.8 times too high for five of nine films with much La or Zr, and only 0.4 to 0.6 of the four highest measured constants, those of Nb₂O₅, SrTa₂O₆, LaLuO₃ and a bismuth borate.", "electronic_dielectric_constant": 2.4, "static_dielectric_constant": 5.97, "mean_born_charges_e": {"Mg": 2.04, "O": -1.66, "Si": 3.14}}, "run_times": ["r²SCAN+rVV10 relaxation, perturbation theory with a field and Allen–Feldman sums in our DFT code (102 atoms): 424 s on 16 vCPUs (AMD EPYC)."]}